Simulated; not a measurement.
{"formula": "BaZnPF", "space_group": "P4/nmm", "property": "Seebeck coefficient against doping and temperature", "of": {"carriers": "holes"}, "method": {"name": "Boltzmann equation at a constant relaxation time, on HSE06's bands with spin–orbit coupling, as our own script fitted them to its levels and r²SCAN's", "program": "The DFT code and BoltzTraP2 26.3.1", "known_error": "In our tests on 16 doped crystals with gaps under 1 eV in r²SCAN, it missed 66 measured coefficients by 20 μV/K in the median, and nine in ten by under 70. Our checks add no k-points between the lines that a note describes, so a value can occasionally be off by several times what they show, above all where many bands cross near an edge, as in a supercell."}, "notes": ["Each mass is that of one parabolic band with as many holes and the same conductivity or Seebeck coefficient.", "While one sign of carrier conducts, the coefficient depends on how the relaxation time changes with energy, and not on its length. The second set of values has scattering in proportion to the density of states, which in doped crystals missed measurements by more, nearly always falling short, and sometimes had the wrong sign.", "The highest power factor is sought among the dopings of 10¹⁷ to 10²¹ per cm³ that give the coefficient the carriers' own sign, and leave the Fermi level within 0.5 eV of the gap.", "Doping only moves the Fermi level in the static crystal's bands, which is crude at 10²¹ per cm³. Phonon drag and polarons are left out, and whether the crystal can be so doped or so heated isn't calculated."], "caution": "Some of these results are doubtful; see the notes after them.", "structure": {"origin_choice": 2, "cell": {"a": 4.141, "c": 9.497}, "sites": [["Ba", "2c", 0.25, 0.25, 0.3312], ["Zn", "2a", 0.75, 0.25, 0], ["P", "2c", 0.25, 0.25, 0.8531], ["F", "2b", 0.75, 0.25, 0.5]], "relaxed_in": "r²SCAN", "starting_structure": "a measured one from the Crystallography Open Database"}, "values": {"net_doping_per_cm3": [1e+18, 1e+19, 1e+20, 1e+21], "seebeck_coefficient_microvolt_per_K": {"300 K": [577, 380, 198, 44], "600 K": [661, 463, 267, 79], "900 K": [687, 499, 301, 105]}, "seebeck_coefficient_with_scattering_by_density_of_states_microvolt_per_K": {"300 K": [524, 328, 158, 42], "600 K": [632, 434, 244, 72], "900 K": [601, 478, 282, 90]}, "seebeck_coefficient_by_axis_microvolt_per_K": {"a": {"300 K": [577, 380, 198, 44], "600 K": [661, 463, 267, 79], "900 K": [687, 499, 301, 105]}, "c": {"300 K": [null, null, null, null], "600 K": [null, null, null, null], "900 K": [null, null, null, null]}}, "conductivity_over_relaxation_time_1e18_per_ohm_m_s": {"300 K": [0.039, 0.39, 3.9, 42], "600 K": [0.04, 0.4, 4.0, 40], "900 K": [0.04, 0.4, 4.0, 38]}, "conductivity_over_relaxation_time_by_axis_1e18_per_ohm_m_s": {"a": {"300 K": [0.059, 0.59, 5.9, 62], "600 K": [0.06, 0.6, 6.0, 61], "900 K": [0.06, 0.6, 6.0, 57]}, "c": {"300 K": [null, null, null, null], "600 K": [null, null, null, null], "900 K": [null, null, null, null]}}, "undoped_seebeck_coefficient_microvolt_per_K": {"600 K": -425, "900 K": -266}, "undoped_seebeck_coefficient_with_scattering_by_density_of_states_microvolt_per_K": {"600 K": -966, "900 K": -654}, "undoped_seebeck_coefficient_by_axis_microvolt_per_K": {"a": {"600 K": -410, "900 K": -258}, "c": {"600 K": -1049, "900 K": -699}}, "undoped_conductivity_over_relaxation_time_1e18_per_ohm_m_s": {"600 K": 8e-05, "900 K": 0.0066}, "undoped_conductivity_over_relaxation_time_by_axis_1e18_per_ohm_m_s": {"a": {"600 K": 0.00012, "900 K": 0.0097}, "c": {"600 K": 5.6e-06, "900 K": 0.00035}}, "undoped_carriers_of_each_sign_per_cm3": {"600 K": 570000000000000.0, "900 K": 4.9e+16}, "fermi_level_below_the_valence_band_top_eV": {"300 K": [-0.11, -0.05, 0.02, 0.2], "600 K": [-0.27, -0.15, -0.02, 0.19], "900 K": [-0.45, -0.27, -0.08, 0.18]}, "conductivity_mass_in_electron_masses": {"300 K": [0.72, 0.72, 0.72, 0.68], "600 K": [0.7, 0.7, 0.7, 0.7], "900 K": [0.71, 0.71, 0.71, 0.74]}, "seebeck_mass_in_electron_masses": {"300 K": [1.9, 1.9, 2.0, 1.5], "600 K": [1.8, 1.8, 1.8, 1.4], "900 K": [1.6, 1.6, 1.6, 1.3]}, "highest_power_factor_over_relaxation_time_1e10_W_per_m_K2_s": {"300 K": 18, "600 K": 38, "900 K": 53}, "doping_at_that_power_factor_per_cm3": {"300 K": 2e+20, "600 K": 3e+20, "900 K": 4e+20}, "seebeck_coefficient_at_that_power_factor_microvolt_per_K": {"300 K": 135, "600 K": 164, "900 K": 172}, "gap_of_these_bands_eV": 1.19}, "ground_state": {"method": "r²SCAN", "program": "dft", "energy_above_hull_meV_per_atom": 0, "magnetic_order": "none"}, "notes_on_the_results": {"notes": ["The bands are r²SCAN's, corrected by a fit to HSE06's own levels at 53 k-points. Near the edges the fit misses a point that is left out of it by about 2 meV, on average.", "The bands have a gap of 1.19 eV, against a gap of 0.70 eV in r²SCAN with spin–orbit coupling.", "Within 0.3 eV of their top, the valence bands have maxima at Γ (one valley) and at Γ (one valley, 0.06 eV lower).", "The sums count the calculated bands' states within 1.2 eV of the band edges, with BoltzTraP2's limit on the Fermi function's argument (fd._FD_XMAX) set to 60. For the second set, our script finds the mean squared velocity at each energy in bins of 0.005 meV, on up to eight randomly shifted k-meshes.", "BoltzTraP2 interpolated the bands from 420 k-points that symmetry leaves distinct, and misses further points near the edges by about 1 meV. The crystal's lattice planes lie up to 9.5 Å apart, so each k-point near a band edge was put on a line of 16 across the zone, at right angles to those planes. As a check, the sums were repeated with lines of half as many, and with a Fourier series that is smoother from one line to the next, each time with other random shifts. That changes the given tables of Seebeck coefficients and conductivities by 5% or less, with a coefficient's size taken as at least 86 μV/K and at most 500. Any that it changes by over 5%, or doesn't give, is null, as is an axis's coefficient wherever its conductivity is. So is any mass or power factor that rests on one, or itself changes by over 10%, or whose best doping isn't settled. The values along an axis are null wherever it conducts under 2% as well as the best, since the fit's errors of a few meV can exceed the bands' own dispersion along it.", "At 900 K and light doping, the undoped crystal's own electrons and holes shrink the second set's values. Those values then hang on the gap.", "The undoped values hang on the gap, and the coefficient above all on the assumption that electrons and holes have the same relaxation time. At 600 and 900 K they hold only for a perfect crystal, since a real one's defects can outnumber so few carriers. At 300 K so few carriers cross the gap that they aren't given.", "The values without an axis are for grains of all orientations side by side. It can conduct under 5% as well along c as it does at best, so the coefficient there is of little use, and a few carriers of the other sign can set it.", "The remaining notes are on the crystal's structure and ground state.", "At its size, the gap in r²SCAN is typically 20 to 40% too narrow, by our tests, and can be under half the real one."]}, "run_times": {"this_property": ["r²SCAN+SOC single point with band energies, 5 runs (8 atoms, 100 k-points): from 11 s (bands at 40 k-points) to 22 s (bands at 136 k-points) on 16 vCPUs (AMD EPYC), summing to 73 s.", "r²SCAN+SOC single point with band energies (8 atoms, 100 k-points, bands at 10 k-points): 22 s on 4 vCPUs (AMD EPYC).", "Gaussian-process model of a hybrid's correction to the bands, 3 runs: 1 to 2 s each on 4 vCPUs (AMD EPYC), summing to 4 s.", "HSE06+SOC single point with band energies, 2 runs (8 atoms, 36 k-points, light settings): 51 s (bands at 19 k-points) and 83 s (bands at 24 k-points) on 16 vCPUs (AMD EPYC).", "BoltzTraP2, band interpolation and Boltzmann transport, 3 runs (8 atoms, 6 bands): from 11 s (231 irreducible k-points) to 12 s (420 irreducible k-points) on 4 vCPUs (Intel Xeon), summing to 35 s.", "BoltzTraP2, band interpolation and search for valleys (8 atoms, 6 bands, 174 irreducible k-points): 4 s on 4 vCPUs (Intel Xeon).", "Together these used 60 vCPU-minutes."]}}